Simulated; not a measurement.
{"formula": "EuAl2Si2", "space_group": "P-3m1", "property": "relaxed structure and formation energy", "method": {"name": "r²SCAN", "program": "dft", "known_error": "On alloys and other crystals with few anions or none in our tests, it missed measured formation enthalpies by 0.05 eV per atom and volumes by 1.5% on average. Its competing phases and elements may have used one too. Put on one zero, their energies agreed within 0.13 meV per atom in nine of ten, but about one magnetic run in fifty ended in another state."}, "notes": ["A learned potential took the relaxation's first steps, and DFT finished it. No distortion of lower symmetry was looked for, except any that an order of spins or orbitals brings, so the crystal may be unstable against one.", "The hull is built from a list of measured and predicted phases of these elements, in the same method. Most of those were relaxed by a learned potential and then loosely by DFT, which in a few left the potential's cell as it was.", "The states at the Fermi level are averaged over about 0.1 eV.", "The formation energy is relative to distorted bcc Eu (antiferromagnetic in r²SCAN), fcc Al and diamond Si.", "r²SCAN puts Eu's filled 4f levels too high, which narrows the gap of a compound of divalent Eu or closes it, and its volume can be 5% too small.", "r²SCAN can choose the wrong magnetic order in a metal."], "caution": "Some of these results are doubtful; see the notes after them.", "values": {"formation_energy_eV_per_atom": -0.402, "energy_above_hull_meV_per_atom": 0, "cohesive_energy_eV_per_atom": 4.14, "band_gap_eV": 0.0, "states_at_fermi_level_per_eV_per_atom": 0.33, "unenhanced_sommerfeld_coefficient_mJ_per_K2_per_mol_of_atoms": 0.78, "density_g_per_cm3": 4.06, "volume_Å3_per_atom": 21.45, "magnetic_order": "ferromagnetic", "kind_of_order_is_decided_in_this_method": false, "net_moment_μB_per_formula_unit": 6.92, "dimensions_of_bonding": 3, "is_polar": false, "nearest_neighbours_Å": {"Al–Si": 2.52, "Eu–Si": 3.07}, "neighbours": {"Eu": "6 Si at 3.07 Å and 6 Al at 3.56 Å", "Al": "4 Si (3 at 2.52 and 1 at 2.57 Å), 3 Al at 3.04 Å and 3 Eu at 3.56 Å", "Si": "4 Al (3 at 2.52 and 1 at 2.57 Å) and 3 Eu at 3.07 Å"}, "lowest_mixture_of_other_formulas": [{"formula": "Eu3Al4Si6", "space_group": "P-3m1", "share_of_atoms": 0.867, "formation_energy_eV_per_atom": -0.428, "structure_is_by_analogy": true}, {"formula": "Al", "share_of_atoms": 0.133}], "energy_above_that_mixture_meV_per_atom": -31}, "measured": ["Measured at 293 K: a = 4.181 Å and c = 7.259 Å (Kranenberg et al., Solid State Sciences 2, 215, 2000; COD 1519097). The relaxed volume is 2.4% smaller. In the measured cell, the relaxed fractional coordinates put every atom within 0.05 Å of its measured place.", "The measured magnetic order is antiferromagnetic, in an A-type pattern, at 2 K, by magnetisation measurements, on a single crystal (Liu et al., arXiv:2508.19934, 2025).", "The measured Néel temperature is about 33.6 K, by magnetic susceptibility and resistivity, on a single crystal (Liu et al., arXiv:2508.19934, 2025).", "The measured direction of the moments is in the basal plane, from magnetic susceptibility, on a single crystal (Liu et al., arXiv:2508.19934, 2025).", "A real order can be non-collinear, or repeat over a longer distance than any of the few arrangements that are calculated.", "Measured: saturation moment per atom 1.4 μB (single crystal, in a saturating field, 2 K, SQUID magnetisation).", "Measured: volume 21.98 Å³/atom (293 K, diffraction)."], "structure": {"cell": {"a": 4.178, "c": 7.094}, "sites": [["Eu", "1a", 0, 0, 0], ["Al", "2d", "1/3", "2/3", 0.3693], ["Si", "2d", "1/3", "2/3", 0.7317]], "relaxed_in": "r²SCAN", "before_relaxation": {"source": "a measured one from the Crystallography Open Database", "space_group": "P-3m1", "cell": {"a": 4.181, "c": 7.259}, "sites": [["Eu", "1a", 0, 0, 0], ["Al", "2d", "1/3", "2/3", 0.3702], ["Si", "2d", "1/3", "2/3", 0.7383]]}}, "notes_on_the_results": {"notes": ["Learned potentials relaxed some other structures of this formula and put them higher, and DFT didn't calculate them, so one may still be lower. The nearest are in space groups Pnma and I4/mmm, and are estimated to lie about 55 and 65 meV per atom higher.", "The relaxed crystal is itself among the listed phases, one from the Materials Project, and the Materials Project or the COD lists a sample in its space group.", "The magnetic order is undecided, since the lowest states are too close to rank with confidence."]}, "run_times": {"relaxation_and_ground_state": ["r²SCAN single point, 6 runs (spin-polarised): from 8 s (5 atoms, 144 k-points) to 17 s (5 atoms, 1,176 k-points) on 4 vCPUs (AMD EPYC), summing to 68 s.", "r²SCAN single point, 7 runs (spin-polarised): from 7 s (10 atoms, 288 k-points, light settings) to 14 s (20 atoms, 144 k-points, light settings) on 16 vCPUs (AMD EPYC), summing to 67 s.", "r²SCAN relaxation (5 atoms, 450 k-points, spin-polarised, 6 steps): 8 s on 16 vCPUs (AMD EPYC).", "r²SCAN single point with band energies (5 atoms, 1,176 k-points, bands at 231 k-points, spin-polarised): 11 s on 16 vCPUs (AMD EPYC).", "Together these used 27 vCPU-minutes."]}}